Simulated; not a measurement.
{"series": "surface segregation, as the crystal changes (dopant: C; its sublattice: anion sites; face: (111)A-2×2; cover: none)", "what_changes": "the crystal", "about": "These values are gathered from the members' own records, and the series may have further members that aren't given here. A pair of members is compared in the methods that have both. The methods disagree on it if two put it in opposite orders, each by more than any stated margin, and it's otherwise too close to tell if one is within that margin. Signs are counted likewise. A percentage is null where the mean size is within the margin. Agreement between methods doesn't show that they're right.", "quantities": [{"quantity": "the segregation energy from a deep layer to the lowest site in the outermost layer of the atoms that it replaces, with any cover left in place, in eV", "methods_and_checks": ["Plane-wave PAW DFT on slabs in the DFT code, with no zero-point terms. The structures were relaxed with r²SCAN+rVV10, and any other method is a single point on those. This sort of step missed our check against measurements. Against 6 measured segregation enthalpies on Si(001) and Ge(001), r²SCAN+rVV10 was off by 0.29 eV on average (53% of their mean size), and too low in 4. On the same structures the error was 0.30 eV (53%) in HSE06-D3(BJ), 0.26 eV (47%) in rev-vdW-DF2, 0.28 eV (51%) in RPBE. Of 9 differences over 0.3 eV between those cases, r²SCAN+rVV10 had the right sign in 8, and was off by 0.39 eV (72%) on average. The references are all one laboratory's, from growth that may not have reached equilibrium, and no compound was checked. RPBE has no dispersion term, so can put a state that dispersion binds, as it does a large adsorbed molecule, far too high. The methods' agreement is therefore also counted without it. "], "members": [{"member": "GaAs", "note": "Its own record lists a doubt. The program warned of one of its states in HSE06-D3(BJ).", "r²SCAN+rVV10": 0.05, "HSE06-D3(BJ)": -0.04, "rev-vdW-DF2": 0.07, "RPBE": -0.03}, {"member": "InP", "note": "Its own record lists a doubt. The program warned of one of its states in HSE06-D3(BJ), rev-vdW-DF2 and RPBE.", "r²SCAN+rVV10": 0.14, "HSE06-D3(BJ)": 0.13, "rev-vdW-DF2": 0.13, "RPBE": 0.02}], "agreement": {"margin": 0.03, "all methods but RPBE": {"on_each_member's_sign": {"agree": 1, "disagree": 1}, "on_each_pair's_order": {"agree": 1, "disagree": 0}}, "all methods": {"on_each_member's_sign": {"agree": 0, "disagree": 1, "too_close_to_tell": 1}, "on_each_pair's_order": {"agree": 1, "disagree": 0}}, "HSE06-D3(BJ) against r²SCAN+rVV10": {"on_each_member's_sign": {"agree": 1, "disagree": 1}, "on_each_pair's_order": {"agree": 1, "disagree": 0}, "mean_difference": -0.05, "mean_absolute_difference_as_percent_of_the_mean_size": 52.6, "mean_absolute_difference_in_changes_between_members_as_percent_of_their_mean_size": 88.9}, "rev-vdW-DF2 against r²SCAN+rVV10": {"on_each_member's_sign": {"agree": 2, "disagree": 0}, "on_each_pair's_order": {"agree": 1, "disagree": 0}, "mean_difference": 0.005, "mean_absolute_difference_as_percent_of_the_mean_size": 15.8, "mean_absolute_difference_in_changes_between_members_as_percent_of_their_mean_size": 33.3}, "RPBE against r²SCAN+rVV10": {"on_each_member's_sign": {"agree": 0, "disagree": 0, "too_close_to_tell": 2}, "on_each_pair's_order": {"agree": 1, "disagree": 0}, "mean_difference": -0.1, "mean_absolute_difference_as_percent_of_the_mean_size": 105.3, "mean_absolute_difference_in_changes_between_members_as_percent_of_their_mean_size": 44.4}}}, {"quantity": "the segregation energy from a deep layer to the lowest site in the second outermost layer of the atoms that it replaces, with any cover left in place, in eV", "methods_and_checks": ["Plane-wave PAW DFT on slabs in the DFT code, with no zero-point terms. The structures were relaxed with r²SCAN+rVV10, and any other method is a single point on those. This sort of step missed our check against measurements. Against 6 measured segregation enthalpies on Si(001) and Ge(001), r²SCAN+rVV10 was off by 0.29 eV on average (53% of their mean size), and too low in 4. On the same structures the error was 0.30 eV (53%) in HSE06-D3(BJ), 0.26 eV (47%) in rev-vdW-DF2, 0.28 eV (51%) in RPBE. Of 9 differences over 0.3 eV between those cases, r²SCAN+rVV10 had the right sign in 8, and was off by 0.39 eV (72%) on average. The references are all one laboratory's, from growth that may not have reached equilibrium, and no compound was checked. RPBE has no dispersion term, so can put a state that dispersion binds, as it does a large adsorbed molecule, far too high. The methods' agreement is therefore also counted without it. "], "members": [{"member": "GaAs", "note": "Its own record lists a doubt. The program warned of one of its states in HSE06-D3(BJ).", "r²SCAN+rVV10": 0.14, "HSE06-D3(BJ)": 0.14, "rev-vdW-DF2": 0.15, "RPBE": 0.14}, {"member": "InP", "note": "Its own record lists a doubt. The program warned of one of its states in HSE06-D3(BJ).", "r²SCAN+rVV10": 0.11, "HSE06-D3(BJ)": 0.12, "rev-vdW-DF2": 0.11, "RPBE": 0.09}], "agreement": {"margin": 0.03, "all methods but RPBE": {"on_each_member's_sign": {"agree": 2, "disagree": 0}, "on_each_pair's_order": {"agree": 0, "disagree": 0, "too_close_to_tell": 1}}, "all methods": {"on_each_member's_sign": {"agree": 2, "disagree": 0}, "on_each_pair's_order": {"agree": 0, "disagree": 0, "too_close_to_tell": 1}}, "HSE06-D3(BJ) against r²SCAN+rVV10": {"on_each_member's_sign": {"agree": 2, "disagree": 0}, "on_each_pair's_order": {"agree": 0, "disagree": 0, "too_close_to_tell": 1}, "mean_difference": 0.005, "mean_absolute_difference_as_percent_of_the_mean_size": 4.0, "mean_absolute_difference_in_changes_between_members_as_percent_of_their_mean_size": 33.3}, "rev-vdW-DF2 against r²SCAN+rVV10": {"on_each_member's_sign": {"agree": 2, "disagree": 0}, "on_each_pair's_order": {"agree": 0, "disagree": 0, "too_close_to_tell": 1}, "mean_difference": 0.005, "mean_absolute_difference_as_percent_of_the_mean_size": 4.0, "mean_absolute_difference_in_changes_between_members_as_percent_of_their_mean_size": 33.3}, "RPBE against r²SCAN+rVV10": {"on_each_member's_sign": {"agree": 2, "disagree": 0}, "on_each_pair's_order": {"agree": 0, "disagree": 0, "too_close_to_tell": 1}, "mean_difference": -0.01, "mean_absolute_difference_as_percent_of_the_mean_size": 8.0, "mean_absolute_difference_in_changes_between_members_as_percent_of_their_mean_size": 66.7}}}]}